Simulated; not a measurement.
{"formula": "Hf2N2S", "space_group": "P-3m1", "property": "Seebeck coefficient against doping and temperature", "of": {"carriers": "holes"}, "method": {"name": "Boltzmann equation at a constant relaxation time, on r²SCAN's bands with spin–orbit coupling", "program": "The DFT code and BoltzTraP2 26.3.1"}, "notes": ["BoltzTraP2 interpolated the bands from 158 k-points that symmetry leaves distinct, and misses further points near the edges by about 1 meV.", "Each mass is that of one parabolic band with as many holes and the same conductivity or Seebeck coefficient.", "The values without an axis are for grains of all orientations side by side.", "While one sign of carrier conducts, the coefficient depends on how the relaxation time changes with energy, and not on its length. The second set of values has scattering in proportion to the density of states, which in doped crystals missed measurements by more, nearly always falling short, and sometimes had the wrong sign.", "Doping only moves the Fermi level in the static crystal's bands, which is crude at 10²¹ per cm³. Phonon drag and polarons are left out, and whether the crystal can be so doped or so heated isn't calculated.", "The remaining notes are on the crystal's structure and ground state.", "A real form can lie above another if it is made at high pressure or temperature. DFT can also misrank two forms, as r²SCAN puts rutile above anatase, and hcp Co above bcc.", "The gap in r²SCAN is typically 20 to 30% too narrow, by our tests."], "caution": "Some of these results are doubtful; see the notes after them.", "structure": {"cell": {"a": 3.579, "c": 6.418}, "sites": [["Hf", "2d", "1/3", "2/3", 0.2966], ["N", "2d", "1/3", "2/3", 0.6342], ["S", "1a", 0, 0, 0]], "relaxed_in": "r²SCAN", "starting_structure": "a calculated one from the Materials Project"}, "values": {"net_doping_per_cm3": [1e+18, 1e+19, 1e+20, 1e+21], "seebeck_coefficient_microvolt_per_K": {"300 K": [396, 207, 71, null], "600 K": [495, 300, 132, 50], "900 K": [556, 362, 183, 76]}, "seebeck_coefficient_with_scattering_by_density_of_states_microvolt_per_K": {"300 K": [340, 157, 35, null], "600 K": [432, 238, 75, 1], "900 K": [485, 290, 112, 5]}, "seebeck_coefficient_by_axis_microvolt_per_K": {"a": {"300 K": [396, 207, 70, null], "600 K": [495, 300, 134, 63], "900 K": [560, 367, 191, 92]}, "c": {"300 K": [398, 208, 71, null], "600 K": [494, 300, 130, 30], "900 K": [552, 356, 174, 46]}}, "conductivity_over_relaxation_time_1e18_per_ohm_m_s": {"300 K": [0.059, 0.58, 5.1, null], "600 K": [0.053, 0.53, 4.8, 33], "900 K": [0.049, 0.48, 4.5, 32]}, "conductivity_over_relaxation_time_by_axis_1e18_per_ohm_m_s": {"a": {"300 K": [0.048, 0.47, 4.0, null], "600 K": [0.043, 0.42, 3.9, 31], "900 K": [0.04, 0.39, 3.7, 31]}, "c": {"300 K": [0.081, 0.8, 7.1, null], "600 K": [0.074, 0.73, 6.7, 37], "900 K": [0.067, 0.66, 6.1, 34]}}, "undoped_seebeck_coefficient_microvolt_per_K": {"600 K": -93, "900 K": -103}, "undoped_seebeck_coefficient_with_scattering_by_density_of_states_microvolt_per_K": {"600 K": 248, "900 K": 111}, "undoped_seebeck_coefficient_by_axis_microvolt_per_K": {"a": {"600 K": -339, "900 K": -276}, "c": {"600 K": 439, "900 K": 290}}, "undoped_conductivity_over_relaxation_time_1e18_per_ohm_m_s": {"600 K": 3.7e-05, "900 K": 0.0033}, "undoped_conductivity_over_relaxation_time_by_axis_1e18_per_ohm_m_s": {"a": {"600 K": 3.8e-05, "900 K": 0.0034}, "c": {"600 K": 3.5e-05, "900 K": 0.003}}, "undoped_carriers_of_each_sign_per_cm3": {"600 K": 330000000000000.0, "900 K": 3e+16}, "fermi_level_below_the_valence_band_top_eV": {"300 K": [-0.05, 0.02, 0.15, null], "600 K": [-0.17, -0.04, 0.13, 0.49], "900 K": [-0.31, -0.12, 0.09, 0.47]}, "conductivity_mass_in_electron_masses": {"300 K": [0.48, 0.49, 0.56, null], "600 K": [0.53, 0.53, 0.59, 0.85], "900 K": [0.58, 0.58, 0.63, 0.88]}, "seebeck_mass_in_electron_masses": {"300 K": [0.47, 0.48, 0.52, null], "600 K": [0.5, 0.51, 0.55, 0.85], "900 K": [0.55, 0.56, 0.59, 0.87]}, "highest_power_factor_over_relaxation_time_1e10_W_per_m_K2_s": {"300 K": 2.8, "600 K": 8.5, "900 K": 18}, "doping_at_that_power_factor_per_cm3": {"300 K": 3e+19, "600 K": 1e+20, "900 K": 1e+21}, "seebeck_coefficient_at_that_power_factor_microvolt_per_K": {"300 K": 130, "600 K": 113, "900 K": 76}, "with_a_coefficient_of_at_least_100_microvolt_per_K": {"highest_power_factor_over_relaxation_time_1e10_W_per_m_K2_s": {"900 K": 18}, "doping_at_that_power_factor_per_cm3": {"900 K": 5e+20}, "seebeck_coefficient_at_that_power_factor_microvolt_per_K": {"900 K": 101}}, "gap_of_these_bands_eV": 1.2}, "ground_state": {"method": "r²SCAN", "program": "dft", "energy_above_hull_meV_per_atom": 15, "magnetic_order": "none"}, "notes_on_the_results": {"notes": ["The bands have a gap of 1.20 eV, against a gap of 1.20 eV without spin–orbit coupling.", "Within 0.3 eV of their top, the valence bands have maxima at Γ (one valley).", "The undoped values hang on the gap, and the coefficient above all on the assumption that electrons and holes have the same relaxation time. At 600 and 900 K the two sets disagree even in its sign, so the bands alone don't settle it. At 600 and 900 K they hold only for a perfect crystal, since a real one's defects can outnumber so few carriers. At 600 K the coefficient can be tens of μV/K off, since the sums count no state over 18 kT from the Fermi level. At 300 K the gap is too wide for the sums to give them.", "A null Seebeck coefficient at one doping is where the Fermi level would lie over 0.5 eV beyond the gap, which wasn't calculated.", "The highest power factor is sought among the dopings of 10¹⁷ to 10²¹ per cm³ that give the coefficient the carriers' own sign, and leave the Fermi level within 0.5 eV of the gap. At 900 K it is still rising at one of those limits. At 900 K its coefficient is under 100 μV/K in size, so the carriers' own conduction of heat would leave a poor thermoelectric.", "The remaining notes are on the crystal's structure and ground state.", "The crystal lies 15 meV per atom above another structure of this formula, one built by analogy with a form of Zr₂N₂S, in space group P6_3/mmc."], "on_the_method": {"known_error": "In our only tests with gaps over 1 eV in r²SCAN, on three oxides and TiCoSb, whose gaps reach 2.2 eV, it fell short of all 14 measured coefficients, typically by a third."}}, "run_times": {"this_property": ["r²SCAN+SOC single point with band energies, 2 runs (5 atoms, 196 k-points): 14 s (bands at 40 k-points) and 17 s (bands at 76 k-points) on 4 vCPUs (AMD EPYC).", "r²SCAN+SOC single point with band energies (5 atoms, 196 k-points, bands at 82 k-points): 9 s on 16 vCPUs (AMD EPYC).", "BoltzTraP2, band interpolation and Boltzmann transport (5 atoms, 5 bands, 158 irreducible k-points): 9 s on 4 vCPUs (AMD EPYC).", "BoltzTraP2, band interpolation and search for valleys (5 atoms, 5 bands, 158 irreducible k-points): 5 s on 4 vCPUs (AMD EPYC).", "Together these used 5.4 vCPU-minutes."]}}